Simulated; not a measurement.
{"formula": "BaP2", "space_group": "P2_1/c", "property": "point defect", "of": {"defect": "Ba vacancy", "site_is_one_of": [["Ba", "2a", 0, 0, 0], ["Ba", "4e", 0.2731, 0.1611, 0.6666]]}, "method": {"name": "HSE06 supercell at one k-point, with the atoms held where r²SCAN+rVV10 left them after a search in PBEsol, and corrected for its size", "program": "VASP 6.6.1, with our DFT code for the band gap and the permittivities, and pydefect 0.10.1 for the correction", "known_error": "This sort of defect wasn't checked systematically, but donors' levels deeper than 0.1 eV were 0.3 eV from measured ones on average, and anion vacancies' 0.5 eV."}, "notes": ["Charges from +4 to −2 were calculated, in a supercell of 54 atoms whose images lie 10.2 Å apart. There, at one mean-value k-point, away from Γ, VASP relaxed 27 defect structures with PBEsol, and then, with r²SCAN+rVV10, the best at each charge that the defect held. A relaxation stops, often at its first step in the second functional, once it is predicted to gain under 4 meV more in the first or 8 meV in the second, and that gain is counted. One that runs out of steps may have up to 50 meV left. The size correction (after Kumagai and Oba) uses a static permittivity taken as 15 to 21 by axis. In our DFT code's perturbation theory with r²SCAN a polar vibration is too near zero in frequency to fix the permittivity, and that vibration is taken as real and very soft.", "Each charge's spin was chosen at a k-point that splits degenerate levels, and in PBEsol unless another came close there, so a higher one may be the true one."], "caution": "Some of these results are doubtful; see the notes after them.", "structure": {"cell": {"a": 6.372, "b": 12.17, "c": 7.711, "beta": 126.73}, "sites": [["Ba", "2a", 0, 0, 0], ["Ba", "4e", 0.2731, 0.1611, 0.6666], ["P", "4e", 0.1764, 0.7054, 0.3473], ["P", "4e", 0.32, 0.6263, 0.9686], ["P", "4e", 0.4319, 0.6075, 0.3045]], "relaxed_in": "r²SCAN+rVV10", "starting_structure": "a calculated one from the Materials Project"}, "values": {"host_band_gap_eV": 1.12, "stable_charges": null, "transition_levels": [{"charges": "+1/0", "above_valence_band_eV": null, "below_conduction_band_eV": null}, {"charges": "0/-2", "above_valence_band_eV": null, "below_conduction_band_eV": null}]}, "ground_state": {"method": "r²SCAN+rVV10", "program": "our DFT code", "energy_above_hull_meV_per_atom": 0, "magnetic_order": "none"}, "notes_on_the_results": {"notes": ["VASP then ran HSE06 on five of the defect's structures and on the perfect cell, with the atoms held. Those are the states that were stable in r²SCAN or might become so, and the hybrid hasn't tested any other charge. The valence-band top is the perfect cell's highest level, moved by r²SCAN's step from its k-point to the true top, and the gap of 1.1 eV is HSE06's by our DFT code.", "A carrier is widely spread in the hybrid. In so small a cell its exchange with itself and the size correction then make its level too deep, so that isn't settled.", "A charge of +2 isn't counted, since its last carriers are probably the band's own, which only so small a cell holds near the defect.", "As the Fermi level rises through the gap, the defect's charge seems to go from +2 to +1, then 0, then −2. (+2/+1) isn't settled, and came out 0.12 eV above the valence-band top and 1.00 eV below the conduction-band bottom. (+1/0) isn't settled, and came out 0.14 eV above the valence-band top and 0.98 eV below the conduction-band bottom. (0/−2) isn't settled: at a charge of −1, its hole might trap itself in so polar a crystal, and no distortion that would trap it was calculated. The charge of 0 may not be stable at all, since the state at a charge of −1 may lie lower.", "Counting from the valence-band top, the study from r²SCAN+rVV10's energies, in the same gap, has (0/−2) unsettled at 0.18 eV. Not all of that study's levels are settled.", "At a charge of 0, with two unpaired electrons and 42% of the atoms' spin on five P, its 6 nearest P (at first 3.24 to 3.28 Å away) move by up to 0.2 Å outwards and 0.3 Å inwards. At a charge of +1, with one unpaired electron and 52% of the atoms' spin on six P, its 6 nearest P (at first 3.24 to 3.28 Å away) move by up to 0.3 Å outwards and 0.4 Å inwards. At a charge of −2, its 6 nearest P (at first 3.24 to 3.28 Å away) move about 0.05 Å outwards. At a charge of +2, its 6 nearest P (at first 3.24 to 3.28 Å away) move by up to 0.2 Å outwards and 0.4 Å inwards.", "At a charge of +2, +1 and 0 a carrier has a wide orbital, which in so small a cell gains up to 0.09 eV too much by exchange with itself, so it may be bound that much less.", "At a charge of +4, +2, 0 and −2 at least one starting structure didn't settle, or rearranged the whole cell, and is left out. It didn't settle on every site, so a lower one may have been missed. That near the valence-band top, and at so high a charge, (+2/+1) may not lie in the gap at all, given the error of the correction for the cell's size.", "These further numbers aren't settled. By HSE06's own states, at +4, +2, +1, 0 and −2, (0/−2) lies 0.31 eV above the valence-band top. The energy of so spread a hole depends on the cell. At its one k-point, the perfect crystal's highest filled level lies 0.14 eV below the valence-band top, and the hole gains up to 0.09 eV by exchange with itself.", "The study in r²SCAN has these doubts, which the hybrid hasn't tested. Two or more of the vacancy's holes can bond the anions around it in many ways, and the search began from few of those. In our tests on cations' vacancies a wider one lowered some states by over 1 eV, and changed the stable charges of 25 of 38, mostly by adding a positive one low in the gap. So at the charges that hold that many holes the energy may be too high, and a stable charge or a level may be missing or wrong.", "The remaining notes are on the crystal's structure and ground state.", "At its size, the gap in r²SCAN+rVV10 is typically 20 to 40% too narrow, by our tests, and can be under half the real one."]}, "run_times": {"this_property": ["Our DFT code, r²SCAN single point (18 atoms, 18 k-points): 11 s on 4 vCPUs (AMD EPYC).", "Our DFT code, r²SCAN single point (18 atoms, 84 k-points): 12 s on 16 vCPUs (AMD EPYC).", "Our DFT code, r²SCAN single point with band energies (18 atoms, 48 k-points, bands at 122 k-points): 20 s on 16 vCPUs (AMD EPYC).", "Our DFT code, r²SCAN single point with band energies, 2 runs (18 atoms): 18 s (40 k-points, bands at 4 k-points) and 21 s (48 k-points, bands at 5 k-points) on 4 vCPUs (AMD EPYC).", "Our DFT code, HSE06 single point with band energies (18 atoms, 40 k-points, bands at 2 k-points): 2.3 min on 32 vCPUs (AMD EPYC).", "Our DFT code, r²SCAN DFPT Γ-point phonons, permittivity and Born charges with their ground state (18 atoms, 84 k-points, further k-points of its own for the field's response): 3.0 min on 16 vCPUs (AMD EPYC).", "Our DFT code, r²SCAN DFPT Γ-point phonons with their ground state (18 atoms, 324 k-points): 8.1 min on 16 vCPUs (Intel Xeon).", "pydefect, finite-size charge corrections, 33 runs: 2 to 3 s each on 4 vCPUs, summing to 73 s.", "Its runs, timed or not, include those on the perfect crystal, and the semilocal search for the defect's structures."]}}